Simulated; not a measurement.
{"formula": "CrRuAs", "space_group": "Pnma", "property": "magnetocrystalline anisotropy and orbital moments", "method": {"name": "r²SCAN with spin–orbit coupling, in the projected form, by second variation, summed by tetrahedra, without the spins' canting", "program": "dft", "known_error": "On 20 ferromagnetic metals in our tests, given their measured structures and orders, it had the measured easy direction for 16 and the anisotropy constant within a factor of two for 10, but another order can reverse its sign. r²SCAN has no unique form for spins that can tilt. On 60 random magnets with small cells, in the DFT code but with smearing, older PAW data and coarser k-meshes, the spin–orbit part in its multicollinear form, which we trust less, differed from the projected form's by a median of 21%, and had the other sign for 6."}, "notes": ["The anisotropy is for 0 K, and includes the dipolar energy. We haven't tested the orbital moments against measurements.", "The remaining notes are on the crystal's structure and ground state.", "r²SCAN can give a metal moments that are too large, or that the real one lacks, and can choose the wrong order.", "r²SCAN's large moments on Cr made several metals' volumes over 5% too large in our tests."], "caution": "The crystal's structure or ground state is in some doubt; see the notes after the results.", "structure": {"cell": {"a": 6.324, "b": 3.93, "c": 7.167}, "sites": [["Cr", "4c", 0.0271, 0.25, 0.1822], ["Ru", "4c", 0.1466, 0.25, 0.5625], ["As", "4c", 0.266, 0.25, 0.8796]], "relaxed_in": "r²SCAN", "starting_structure": "a calculated one from the Open Quantum Materials Database"}, "values": {"anisotropy_constant_MJ_per_m3": 0.46, "anisotropy_energy_meV_per_magnetic_atom": 0.13, "easy_axis": "b", "hard_axis": "c", "direction_is_clear_of_the_k_point_error": true, "orbital_moments_μB": {"spins along b": {"Cr": 0.004, "Ru": 0.004}, "spins along a": {"Cr": 0.01, "Ru": -0.003}}}, "ground_state": {"method": "r²SCAN", "program": "dft", "energy_above_hull_meV_per_atom": 0, "magnetic_order": "antiferromagnetic"}, "notes_on_the_results": {"notes": ["In the calculated order, spins are opposed in all of the Cr–Cr pairs at 3.29 Å and in all at 3.31 Å. The real crystal's pattern can be another.", "Spin–orbit coupling is added to the collinear state by second variation. In r²SCAN the spin moments within atomic spheres are Cr ±3.28, Ru ±0.04 μB.", "The easiest direction is b. Spins along a cost 0.127 meV per magnetic atom more, and along c, the hardest, 0.226. The barrier between the first two is K = 0.46 MJ/m³, to within about 0.01 from the k-points and how they are summed.", "In meV per magnetic atom, the energy along a less that along b is made of +0.089 from spin–orbit coupling in second variation with smearing, −0.002 from removing the smearing and +0.040 from the dipolar fields between the atoms (without a sample's shape). Half the change in each element's spin–orbit energy is Cr +0.071, Ru +0.085, As −0.067. That splits what two elements cause together equally between them, and would add up to the first part if second order were exact.", "Orbital moments are means over a site's atoms, projected on orthogonalised (Löwdin) atomic orbitals, in second variation, and positive where parallel to the atom's spin.", "The dipolar part is summed over the spin density of the run without spin–orbit coupling. It leaves out each atom's field on itself, taking an atom to be all the points that lie nearest to it.", "In its projected form, r²SCAN sees the spin density only along the direction that is being tested, so a tilt of the spins away from that direction has no exchange field. Symmetry lets the spins cant when they lie along some of these directions. The projected form leaves out the energy of that canting, which can exceed the whole anisotropy, and reverse its sign.", "The finest k-mesh has 2,000 points. The directions' energies are summed on it by tetrahedra, which have no smearing but converge more slowly with the k-mesh. The density, the spin and orbital moments and the elements' shares have a Gaussian smearing of 0.1 eV. The PAW data and the cutoff, of 528 eV, are the defaults of the DFT code.", "The remaining notes are on the crystal's structure and ground state.", "The ground state's bands, in r²SCAN, touch or overlap only slightly, and that functional can close a real gap."]}, "run_times": {"this_property": ["r²SCAN single point (12 atoms, 250 k-points, spin-polarised): 35 s on 8 vCPUs (Intel Xeon).", "NumPy and SciPy, dipolar sum over the spin density: 4 s on 8 vCPUs (Intel Xeon).", "r²SCAN single point with force-theorem magnetic anisotropy, continued from the converged state (12 atoms, 250 k-points, 2,000-point k-mesh for the non-self-consistent bands, spin-polarised): 5.4 min on 8 vCPUs (Intel Xeon).", "Together these used 48 vCPU-minutes."]}}